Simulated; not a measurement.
{"formula": "BaSn2Sb2", "space_group": "R-3m", "property": "Mössbauer parameters", "of": {"nucleus": "119Sn"}, "method": {"name": "r²SCAN+rVV10", "program": "dft", "known_error": "These runs use's own PAW data, which differ from the ground state's."}, "notes": ["The parameters are for atoms at rest. Velocities are for the γ ray of 23.87 keV. The splitting has the sign of eQVzz, for the excited level's tabulated quadrupole moment Q of −132 mb (Stone, IAEA, INDC(NDS)-0833, 2021).", "The isomer shift is against CaSnO₃ or SnO₂, from the density at the nucleus by a straight line that is fitted to the measured shifts of 27 sites. How well it ranks similar crystals hasn't been tested.", "Spin–orbit coupling is left out, which can move the gradients at and beside Sn and Sb. In our tests it moved some heavy elements' by next to nothing, and Bi's in Bi₂Se₃ by over half.", "The remaining notes are on the crystal's structure and ground state.", "The ground state's two gaps alone don't show whether spin–orbit coupling has inverted the bands."], "caution": "The crystal's structure or ground state is in some doubt; see the notes after the results.", "structure": {"cell": {"a": 4.494, "c": 33.429}, "sites": [["Ba", "3a", 0, 0, 0], ["Sn", "6c", 0, 0, 0.4454], ["Sb", "6c", 0, 0, 0.2646]], "relaxed_in": "r²SCAN+rVV10", "starting_structure": "a calculated one from the Alexandria database"}, "values": {"sites": {"Sn": {"isomer_shift_mm_per_s": 3.07, "quadrupole_splitting_mm_per_s": 0.29, "Vzz_1e21_V_per_m2": -3.54, "asymmetry": 0, "Vzz_axis": "along c"}}}, "ground_state": {"method": "r²SCAN+rVV10", "program": "dft", "energy_above_hull_meV_per_atom": 106, "magnetic_order": "none"}, "notes_on_the_results": {"notes": ["By Löwdin's projections in the DFT code, Sn's valence shell holds 1.77 s and 2.15 p electrons, of which the p orbital along the axis of Vzz holds 0.81 electrons, and the two across it 0.67 each on average. These counts move charge from anions to cations, so they compare only between sites with like neighbours, and to about 0.03 electron. In our tests an imbalance of under 0.2 electron followed the gradient poorly. In a few test crystals an s electron was worth about +3.6 mm/s of shift, and a p electron −0.4.", "The remaining notes are on the crystal's structure and ground state.", "Another structure of this formula, one from Alexandria in space group R-3m too but 13% smaller in volume, lies 105 meV per atom below the crystal.", "The ground state's bands, in r²SCAN+rVV10, touch or overlap only slightly, and that functional can close a real gap."]}, "run_times": {"this_property": ["r²SCAN+rVV10 single point with electric field gradients (5 atoms, 2,700 k-points): 56 s on 4 vCPUs (Intel Xeon).", "r²SCAN+rVV10 single point with electric field gradients on a coarser k-mesh as a check (5 atoms, 1,058 k-points): 18 s on 4 vCPUs (Intel Xeon).", "r²SCAN+rVV10 single point (5 atoms, 242 k-points): 16 s on 4 vCPUs (AMD EPYC).", "Together these used 6.0 vCPU-minutes."]}}